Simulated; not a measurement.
{"material": "amorphous Al₇₂Si₂₂Ba₆ oxide", "family": "silicate glasses and oxynitrides", "design": {"base": "Al", "second": "Si", "second_percent": 22, "third": "Ba", "third_percent": 6, "fourth": null, "fourth_percent": 0, "nitrogen": 0}, "nominal_atomic_percent": {"Al": 27.91, "Ba": 2.33, "O": 61.24, "Si": 8.53}, "method": "The learned potential PET-MAD-S 1.6 cooled 6 melts of about 100 atoms (starting temperature 3800 to 4300 K) at 84 to 95 K/ps, with its pressure corrected to DFT's, to 45% of their starting temperature, and then to 300 K in a few ps. r²SCAN+rVV10 then relaxed each glass's atoms and volume at 0 K. Springs kept the hot anions from pairing. So fast a quench leaves more disorder than a real glass has, and the composition may really crystallise or unmix. VASP then calculated the cells in r²SCAN+rVV10 at one k-point, without spin. A cell counts as relaxed if no force is over 0.15 eV/Å. A learned potential proposes how the ions follow a strain or a field, and directions in which it slides are pinned. That can leave one cell's modulus a fifth too high. The moduli are Voigt's averages, an upper bound. Neighbours are counted within 1.32 times the cation's usual distance to its three nearest anions, and their means are over the cations. The mean bond length averages each kind of bond's median. The formation energy is from the elements' crystals and molecules, whose runs had their own cutoff and k-meshes, with no correction. The electrons' responses are plain r²SCAN's. The spectrum is of independent electrons on a finer mesh, with the empty bands raised by HSE06's shift. Tauc's line is fitted where α is 30,000 to 200,000 per cm, and no gap is given where it ends well below the cells' lowest transitions. The index is at 633 nm, from ε∞ in a finite field, with that spectrum's dispersion.", "check_against_measurements": {"summary": "Against measurements on dense films and bulk glasses of oxides and oxynitrides, this method's mean error, and its root-mean-square error in a change, were: density 1% low and 5% (45 cases); Young's modulus 18% low and 21% (29 cases); index 1% high and 3% (34 cases); dielectric constant κ 3% low and 37% (76 cases); Tauc gap 13% low and 23% (31 cases, and 1 with no value). Over amorphous materials of all sorts, they were 1% high and 2% for 50 bond lengths, and 1% high and 13% for 53 coordination numbers. No formation energy or thermal conductivity was compared.", "properties": {"density": {"bar": "met", "least_change_taken_as_resolved": "12%"}, "Young's modulus": {"bar": "missed, with an error in a change of 21% (23% among films), against a bar of 11% and 64% for predicting no change", "least_change_taken_as_resolved": "26%"}, "refractive index": {"bar": "missed, with an error in a change of 4.1% among films, against a bar of 3.5% and 19% for predicting no change", "least_change_taken_as_resolved": "7%"}, "dielectric constant κ": {"bar": "missed, with an error in a change of 37% (45% among films), against a bar of 15% and 90% for predicting no change", "least_change_taken_as_resolved": "57%"}, "Tauc gap": {"bar": "missed, with an error in a change of 23%, against a bar of 9% and 39% for predicting no change", "least_change_taken_as_resolved": "26%"}, "mean bond length": {"bar": "missed, with an error in a change of 2.7% among films, against a bar of 2% and 22% for predicting no change", "least_change_taken_as_resolved": "4%"}, "mean coordination number": {"bar": "missed, with an error in a change of 13% (15% among films), against a bar of 10% and 69% for predicting no change", "least_change_taken_as_resolved": "17%"}}}, "density_g_per_cm3": {"mean": 3.13, "standard_error": 0.038, "cells": 6}, "youngs_modulus_gpa": {"mean": 109.551, "standard_error": 4.748, "cells": 6}, "refractive_index": {"mean": 1.625, "standard_error": 0.006, "cells": 4}, "static_dielectric_constant": {"mean": 7.523, "standard_error": 0.342, "cells": 4}, "tauc_gap_ev": {"mean": 5.822, "standard_error": 0.07, "cells": 4}, "mean_coordination": {"mean": 4.622, "standard_error": 0.042, "cells": 6}, "mean_bond_length_angstrom": {"mean": 1.889, "standard_error": 0.012, "cells": 6}, "formation_energy_ev_per_atom": {"mean": -3.17, "standard_error": 0.008, "cells": 6}, "reuss_lower_bound_on_youngs_modulus_gpa": 96.397, "neighbours": {"Al": {"O": {"number": 4.5, "median_distance_angstrom": 1.804}}, "Ba": {"O": {"number": 8.357, "median_distance_angstrom": 2.895}}, "O": {"Al": {"number": 2.054, "median_distance_angstrom": 1.804}, "Ba": {"number": 0.318, "median_distance_angstrom": 2.895}, "Si": {"number": 0.554, "median_distance_angstrom": 1.626}}, "Si": {"O": {"number": 4.0, "median_distance_angstrom": 1.626}}}, "spectrum": {"note": "Near and below the gap it includes the defect states that so fast a quench leaves.", "photon_energy_ev": [4.8, 5.3, 5.8, 6.3, 6.8, 7.3, 7.8, 8.3, 8.8], "epsilon_2": [0.0, 0.001, 0.018, 0.085, 0.183, 0.323, 0.541, 0.78, 1.048]}, "notes_on_the_results": {"remarks": ["HSE06's highest filled and lowest empty levels at Γ, which may be a defect's, lie 5.70, 5.40, 4.92, 5.63 eV apart in the cells. It puts the six levels on each side of the gap 1.14 eV further apart, on average, than r²SCAN does.", "Tauc's line is fitted to the cells' mean r²SCAN spectrum of independent electrons, raised by that much, where α is 30,000 to 200,000 cm⁻¹. α first reaches 10,000 cm⁻¹ at 6.20 eV and 100,000 cm⁻¹ at 7.75 eV.", "The cells' own indices are 1.611, 1.635, 1.632, 1.620, and those cells' mean density is 3.083 g/cm³."]}, "run_times": ["melt and quench on the learned potential PET-MAD-S 1.6 (with VASP's single points, to correct its pressure), 6 runs (98 to 101 atoms): 3,388 to 5,693 s each on 4 vCPUs (AMD EPYC, Intel Xeon).", "r²SCAN+rVV10 relaxation in VASP, 6 runs (98 to 101 atoms): 222 to 682 s each on 16 vCPUs (AMD EPYC, Intel Xeon).", "r²SCAN response to a field in VASP, 4 runs (98 to 101 atoms): 839 to 1,186 s each on 16 vCPUs (AMD EPYC).", "r²SCAN+rVV10 force constants in VASP, 4 runs (98 to 101 atoms): 568 to 653 s each on 16 vCPUs (AMD EPYC).", "r²SCAN+rVV10 elastic constants in VASP, 6 runs (98 to 101 atoms): 532 to 971 s each on 16 vCPUs (AMD EPYC, Intel Xeon).", "HSE06 levels in VASP, 4 runs (98 to 101 atoms): 102 to 196 s each on 16 vCPUs (AMD EPYC, Intel Xeon).", "r²SCAN optical spectrum in VASP, 4 runs (98 to 101 atoms): 385 to 841 s each on 16 vCPUs (AMD EPYC)."]}